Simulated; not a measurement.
{"material": "amorphous As₁₃Ge₁₀Te₇₇", "nominal_atomic_percent": {"As": 13.0, "Ge": 10.0, "Te": 77.0}, "how_its_cells_were_made": "A learned potential (a NEP) cooled 6 melts of about 100 atoms (starting temperature 1200 K) at 0.7 K/ps, under 0.3 GPa, and another, PET-MAD, annealed them. VASP, in r²SCAN+rVV10 without spin, then relaxed each glass's atoms and volume at 0 K. The melts were cooled under a load, which was chosen to bring six trial glasses near their measured densities. So fast a quench leaves more disorder than a real glass has, and the composition may really crystallise or unmix.", "cell": "Number 3 of 6. One cell's values scatter about the glass's.", "atoms_in_the_cell": {"As": 12, "Ge": 10, "Te": 75}, "structure": {"method": "A learned potential's quench, last relaxed in r²SCAN+rVV10 by our DFT code.", "cubic_cell_side_angstrom": 14.999, "positions_angstrom": {"As": [[0.1, 1.12, 5.12], [8.01, 11.15, 14.72], [8.91, 5.18, 2.61], [1.6, 4.75, 3.39], [9.08, 6.21, 4.89], [9.64, 2.84, 3.15], [6.03, 7.09, 10.83], [3.58, 5.27, 4.77], [14.99, 13.73, 9.41], [12.38, 6.36, 12.79], [10.9, 4.58, 5.51], [4.35, 7.52, 9.09]], "Ge": [[11.47, 9.47, 6.97], [12.07, 10.83, 0.08], [5.14, 10.7, 12.19], [9.48, 2.03, 7.36], [8.11, 3.95, 12.05], [2.98, 12.39, 14.9], [3.45, 12.73, 9.48], [12.11, 3.86, 12.86], [1.76, 2.24, 3.62], [9.65, 12.16, 13.17]], "Te": [[2.11, 6.86, 6.23], [0.52, 12.69, 14.13], [0.82, 13.07, 3.38], [7.95, 1.17, 1.8], [7.4, 1.43, 8.84], [12.31, 6.64, 0.8], [6.36, 4.58, 2.16], [7.38, 13.87, 7.85], [9.49, 12.71, 9.35], [14.53, 14.47, 1.24], [7.87, 9.53, 7.07], [7.44, 5.16, 9.82], [14.57, 3.18, 6.71], [8.89, 0.85, 14.22], [2.73, 4.56, 1.05], [13.21, 12.13, 3.97], [6.64, 12.68, 4.44], [8.9, 13.25, 2.84], [4.87, 6.88, 2.76], [13.18, 1.49, 8.48], [4.31, 3.49, 11.29], [11.35, 13.32, 14.8], [3.9, 0.03, 10.66], [7.18, 9.32, 13.03], [1.0, 2.19, 0.92], [4.85, 0.9, 0.53], [10.22, 11.65, 6.32], [4.22, 5.95, 12.4], [1.28, 11.67, 10.45], [14.34, 3.12, 11.67], [2.64, 1.06, 13.9], [2.95, 5.32, 8.65], [8.37, 13.88, 11.72], [7.07, 5.02, 6.06], [5.74, 7.68, 6.81], [1.81, 8.59, 3.7], [9.81, 9.49, 0.69], [8.45, 5.56, 14.03], [14.8, 7.74, 0.47], [7.12, 8.74, 3.23], [0.25, 7.73, 10.84], [9.81, 10.63, 3.51], [13.1, 9.86, 12.9], [11.6, 2.67, 0.2], [12.94, 13.97, 11.03], [3.65, 13.72, 2.07], [5.06, 13.0, 13.36], [3.4, 13.64, 7.03], [4.26, 11.12, 6.14], [11.33, 0.24, 6.93], [10.33, 2.73, 11.3], [9.81, 8.1, 8.47], [13.94, 12.54, 7.32], [9.92, 7.26, 12.47], [7.99, 2.28, 5.18], [5.61, 11.01, 2.47], [12.94, 6.4, 10.06], [2.42, 1.29, 8.63], [0.73, 6.37, 13.18], [3.04, 9.22, 12.69], [3.13, 9.77, 0.39], [13.07, 6.05, 5.66], [1.59, 10.66, 5.46], [5.42, 11.01, 9.64], [12.08, 8.4, 4.65], [13.13, 1.28, 3.41], [3.78, 3.03, 6.76], [10.82, 10.59, 11.38], [6.33, 2.16, 12.85], [4.1, 1.36, 4.36], [13.6, 10.0, 8.4], [13.09, 4.12, 2.11], [10.48, 4.31, 8.06], [13.79, 10.29, 1.93], [14.57, 0.53, 12.65]]}}, "density": {"method": "The volume that VASP's r²SCAN+rVV10 gave after the learned potential's quench.", "known_error": "It was about 4% under the measured density in 32 chalcogenide glasses and films.", "g_per_cm3": 5.51}, "thermal_conductivity": {"method": "Calculated by the harmonic theory of Allen and Feldman, in r²SCAN+rVV10 without spin, by our plane-wave PAW DFT code. That relaxed the cell's atoms again at its volume, to 0.003 eV/Å, and found its force constants by perturbation theory, at 300 eV and Γ. They were interpolated to 4×4×4 wavevectors. The long-ranged forces of the Born charges are left out in this cell, where the filled and empty levels at that k-point, which may be a defect's, lie within 0.5 eV, and the levels there are smeared by 0.05 eV. A mode's diffusivity sums its couplings to the others by the heat flux, and we gave that sum's delta function a Gaussian's standard deviation of 0.28 meV, which is four spacings of the lower half of the modes. The modes have Bose–Einstein statistics, and the structure is frozen at every temperature. Anharmonicity, the long free paths of sound waves, any electrons' heat and a film's interfaces are left out.", "known_error": "It usually reads low, and it failed its check on changes. For about 35 chalcogenide glasses and films at room temperature, it gave a median of about 0.75 of the measured value, and 0.6 to 1.15 for eight in ten. Most bulk selenides read about 0.7, as did Ge₂Sb₂Te₅, the best-measured film, while one laboratory's films and two Te-rich glasses mostly read high. It followed the changes among bulk Ge–Ga–Se glasses, but among like tellurides it did worse than assuming none. Other temperatures are unchecked, and many such glasses soften or crystallise below 600 K.", "cautions": ["Some of these results are doubtful; see the notes after them."], "at_300_k_w_per_m_k": 0.126, "along_x_y_and_z_at_300_k_w_per_m_k": [0.113, 0.138, 0.128], "by_temperature_w_per_m_k": {"100 K": 0.12, "150 K": 0.124, "200 K": 0.125, "250 K": 0.126, "300 K": 0.126, "400 K": 0.127, "500 K": 0.127, "600 K": 0.127}, "notes_on_the_results": {"cautions": ["In this cell, some interpolated modes away from Γ are imaginary, and are left out."]}}, "run_times": ["r²SCAN+rVV10 relaxation, perturbation theory and Allen–Feldman sums in our DFT code (97 atoms): 3,183 s on 16 vCPUs (AMD EPYC)."]}